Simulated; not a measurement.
{"formula": "Fe2HfSn", "space_group": "Fm-3m", "property": "magnetic ground state among collinear orders", "method": {"name": "r²SCAN", "program": "dft", "known_error": "On metals of V to Ni other than oxides and halides in our tests, it told rightly whether a magnet has a net moment or is an antiferromagnet in 82 of 96, made strong magnets' net moments 14% too large on average, and gave moments to 13 of 22 that have no magnetic order. Its competing phases and elements may have used any of our builds. Put on one zero, their energies agreed within 0.13 meV per atom in nine of ten, but about one magnetic run in fifty ended in another state."}, "notes": ["The moments are spins alone, and a site's is that within a sphere whose radius is about 0.4 of its atom's shortest bond.", "The values with spin–orbit coupling rest on a further run, with no atom moved and the spins started along c. All the others leave it out.", "r²SCAN puts the magnetic metals Cr, Fe and Co too low in energy beside many of their compounds, so one that has been made can seem unstable, most of all where that element is among its competing phases. r²SCAN puts grey tin, the reference for Sn, about 0.1 eV per atom too far below white tin, the metal (against the real difference in Mehl et al., arXiv:2010.07168). So a metal's formation energy can be about 0.1 eV too high for each Sn atom, as our fit to measured intermetallics also finds, with a wide scatter. That changes its energy above the hull only where elemental Sn is a competing phase.", "Plain r²SCAN's moments in the antiferromagnetic metals that we tested were about right where the measured ones are large, but 1 to 2 μB too high where those are about 2 μB or less. Plain r²SCAN also gives moments, small or large, to many metals that have no magnetic order."], "caution": "Some of these results are doubtful; see the notes after them.", "values": {"magnetic_order": "antiferromagnetic", "kind_of_order_is_decided_in_this_method": true, "net_moment_μB_per_formula_unit": 0.0, "site_moments_μB": {"Fe": [2.17, -2.17]}, "with_spin_orbit": {"sizes_of_spin_moments_μB": {"Fe": 2.15}}, "without_it_on_the_same_k_points": {"sizes_of_spin_moments_μB": {"Fe": 2.16}}, "list_of_orders": [{"order": "the ground state's order (spins opposed in 1/3 of the Fe–Fe pairs at 3.17 Å)", "energy_meV_per_magnetic_atom": -99}, {"order": "spins opposed in half of the Fe–Fe pairs at 3.17 Å", "energy_meV_per_magnetic_atom": -7.0}, {"order": "parallel spins", "energy_meV_per_magnetic_atom": 0}, {"order": "spins opposed in all of the Fe–Fe pairs at 3.17 Å (1.3 μB on Fe)", "energy_meV_per_magnetic_atom": 2.8}]}, "structure": {"cell": {"a": 6.3}, "sites": [["Fe", "8c", 0.25, 0.25, 0.25], ["Hf", "4a", 0, 0, 0], ["Sn", "4b", 0.5, 0.5, 0.5]], "relaxed_in": "r²SCAN", "starting_structure": "a calculated one from the Open Quantum Materials Database"}, "ground_state": {"method": "r²SCAN", "program": "dft", "energy_above_hull_meV_per_atom": 111}, "notes_on_the_results": {"notes": ["By their coarse meshes of k-points, the list's energies can be several meV off.", "Spins are opposed in 1/3 of the Fe–Fe pairs at 3.15 Å and in 2/3 at 4.45 Å. The spins form alternating (100) layers, 3.2 Å apart.", "This is the lowest state found from eight collinear starts. The list's distances and energies, per Fe, are from rougher runs with fewer k-points, on the structure relaxed from parallel spins. With the two compared states relaxed and with the full k-points, this state lies 103 meV per Fe below parallel spins. The list leaves out further states, from +12.3 up.", "In its magnetic order, a distortion strains the crystal by up to 1.2%, which is averaged out in the structure that is given."]}}